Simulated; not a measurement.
{"formula": "SrTiSiO5", "space_group": "C2/c", "property": "point defect", "of": {"defect": "Si vacancy"}, "method": {"name": "HSE06 supercell at one k-point, with the atoms held where r²SCAN left them after a search in PBEsol, and corrected for its size", "program": "VASP 6.6.1, with our DFT code for the band gap and the permittivities, and pydefect 0.10.1 for the correction"}, "notes": ["Charges from +4 to −4 were calculated, in a supercell of 80 atoms whose images lie 10.0 Å apart. There, at one mean-value k-point, away from Γ, VASP relaxed 69 defect structures with PBEsol, and then, with r²SCAN, the best at each charge that the defect held. A relaxation stops, often at its first step in the second functional, once it is predicted to gain under 4 meV more in the first or 8 meV in the second, and that gain is counted. One that runs out of steps may have up to 50 meV left. The size correction (after Kumagai and Oba) uses a static permittivity of 15 to over 200 by axis.", "At a charge of −2 or above, the vacancy's holes can bond the anions around it in many ways. So further starting structures brought those anions together, or moved one towards the empty site. The most promising new structures, if any, were also relaxed in r²SCAN, and count where it finds them clearly lower. A still lower one isn't ruled out.", "Only the nearest neighbours are listed, so longer bonds may be left out.", "The remaining notes are on the crystal's structure and ground state.", "In a wide-gap oxide of Ti, V, Nb, Ta, Mo or W, the gap in r²SCAN is typically 0 to 15% below the measured edge of absorption, by our tests."], "caution": "Some of these results are doubtful; see the notes after them.", "structure": {"cell": {"a": 6.701, "b": 8.917, "c": 7.115, "beta": 113.64}, "sites": [["Sr", "4e", 0, 0.3314, 0.25], ["Ti", "4a", 0, 0, 0], ["Si", "4e", 0, 0.6858, 0.25], ["O", "4e", 0, 0.0611, 0.25], ["O", "8f", 0.0929, 0.2091, 0.6133], ["O", "8f", 0.1892, 0.4262, 0.9047]], "relaxed_in": "r²SCAN", "starting_structure": "a calculated one from the Alexandria database"}, "values": {"host_band_gap_eV": 4.52, "stable_charges": [4, 3, 2, 1, -2, -4], "transition_levels": [{"charges": "+4/+3", "above_valence_band_eV": null, "below_conduction_band_eV": null}, {"charges": "+3/+2", "above_valence_band_eV": 1.62, "below_conduction_band_eV": 2.9}, {"charges": "+2/+1", "above_valence_band_eV": 1.88, "below_conduction_band_eV": 2.64}, {"charges": "+1/-2", "above_valence_band_eV": 2.03, "below_conduction_band_eV": 2.49}, {"charges": "-2/-4", "above_valence_band_eV": null, "below_conduction_band_eV": null}]}, "ground_state": {"method": "r²SCAN", "program": "our DFT code", "energy_above_hull_meV_per_atom": 4, "magnetic_order": "none"}, "notes_on_the_results": {"notes": ["VASP then ran HSE06 on nine of the defect's structures and on the perfect cell, with the atoms held. Those are the states that were stable in r²SCAN or might become so, and the hybrid hasn't tested any other charge. The valence-band top is the perfect cell's highest level, moved by r²SCAN's step from its k-point to the true top, and the gap of 4.5 eV is HSE06's by our DFT code.", "A hybrid can put a charge's structures and spins in another order than r²SCAN does, and tends to favour bonds between anions. So any other one that r²SCAN had relaxed was to be repeated too, if by r²SCAN's differences of energy it would come within 0.2 eV of being stable in HSE06, or within 0.8 eV where it has more such bonds than r²SCAN's choice. That added three runs, at a charge of 0, but none of them changes the stable states.", "As the Fermi level rises through the gap, the defect's charge goes from +4 to +3, then +2, then +1, then −2, then −4. (+3/+2) lies 1.62 eV above the valence-band top and 2.90 eV below the conduction-band bottom. (+2/+1) lies 1.88 eV above the valence-band top and 2.64 eV below the conduction-band bottom. (+1/−2) lies 2.03 eV above the valence-band top and 2.49 eV below the conduction-band bottom. It takes more than one electron at once (negative U), and there the charge 0 lies 0.22 eV higher and −1 lies 0.32 eV higher.", "At a charge of −4, its 4 nearest O (at first 1.64 Å away) move by 0.2 to 0.5 Å outwards. At a charge of −2, one O atom nearby moves 1.1 Å away from the site, and then has 1 O at 1.49 Å. At a charge of +1, with one unpaired electron and 81% of the atoms' spin on two O, one O atom nearby moves 1.9 Å, into the empty site, and then has 2 O at 1.36 Å. At a charge of +2, one O atom nearby moves 1.3 Å towards the site, and then has 2 O at 1.43 to 1.46 Å, while one other O atom moves 1.3 Å towards the site, and 4 atoms have between them formed 3 O–O bonds of 1.42 to 1.46 Å. At a charge of +3, with one unpaired electron and 95% of the atoms' spin on three O, one O atom nearby moves 1.7 Å, into the empty site, and then has 2 O at 1.36 Å, while one other O atom moves 1.2 Å away from the site, and 5 atoms have between them formed 3 O–O bonds of 1.36 to 1.47 Å.", "At a charge of 0, HSE06 leaves a force of 1.5 eV/Å, net of any in the perfect cell, on an atom of a localised state that misses being stable by 0.22 eV, so that state might gain up to some tenths of an eV by relaxing.", "In the study in r²SCAN, the last hole at a charge of +4 is bound hardly more deeply, if at all, than one that traps itself in the perfect crystal, which gains 0.89 eV with its self-interaction avoided. So it may belong or pass to the host, and that charge may not be stable. In such a compound of Ti, HSE06's gap may be too wide as well as too narrow, and the levels' depths err with it.", "At one or more charges, the potentials at the distant atoms, on which the correction for the supercell's size is aligned, disagree among themselves. So that correction is unusually uncertain there, and the values that it's likeliest to spoil aren't given."], "on_the_method": {"known_error": "This sort of defect wasn't checked systematically, but donors' levels deeper than 0.1 eV were 0.3 eV from measured ones on average, and anion vacancies' 0.5 eV."}}, "run_times": {"this_property": ["Our DFT code, r²SCAN single point (16 atoms, 48 k-points): 9 s on 4 vCPUs (AMD EPYC).", "Our DFT code, HSE06 single point with band energies (16 atoms, 30 k-points, bands at 5 k-points): 71 s on 16 vCPUs (AMD EPYC).", "Our DFT code, r²SCAN single point with band energies (16 atoms, 120 k-points, bands at 4 k-points): 14 s on 4 vCPUs (AMD EPYC).", "Our DFT code, r²SCAN DFPT Γ-point phonons, permittivity and Born charges with their ground state (16 atoms, 48 k-points, further k-points of its own for the field's response): 31 s on 16 vCPUs (AMD EPYC).", "Our DFT code, r²SCAN DFPT Γ-point phonons with their ground state (16 atoms, 192 k-points): 63 s on 16 vCPUs (AMD EPYC).", "pydefect, finite-size charge corrections, 72 runs: 2 to 4 s each on 4 vCPUs, summing to 3.4 min.", "Its runs, timed or not, include those on the perfect crystal, and the semilocal search for the defect's structures."]}}